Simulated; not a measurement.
{"formula": "KYb(NH2)4", "space_group": "C2/c", "property": "magnetic ground state among collinear orders", "method": {"name": "r²SCAN", "program": "dft", "known_error": "On compounds of Ce, Yb and the actinides in our tests, it told rightly whether a magnet has a net moment or is an antiferromagnet in 29 of 41, and gave moments to 30 of 43 that have no magnetic order. Its competing phases and elements may have used any of our builds. Put on one zero, their energies agreed within 0.13 meV per atom in nine of ten, but about one magnetic run in fifty ended in another state."}, "notes": ["The moments are spins alone, and a site's is that within a sphere whose radius is about 0.4 of its atom's shortest bond.", "The values with spin–orbit coupling rest on a further run, with no atom moved and the spins started along c. All the others leave it out.", "r²SCAN binds trivalent Yb too weakly, by about 0.6 eV for each Yb atom beyond its usual error, and divalent YbCl₂ by 0.4, in our tests against measurement. It also puts Yb's filled 4f levels too high, which narrows the gap of a compound of divalent Yb or closes it.", "Beside the open 4f shell of trivalent Ce, Eu or Yb, the gap in r²SCAN usually opens at the 4f levels, and was 4 to 8 times too narrow in our tests on five oxides.", "With spin–orbit coupling a gap in r²SCAN is usually too narrow, so it needn't be nearer the real one than the gap without."], "caution": "Some of these results are doubtful; see the notes after them.", "values": {"magnetic_order": "ferromagnetic", "kind_of_order_is_decided_in_this_method": false, "net_moment_μB_per_formula_unit": 1.0, "magnetisation_T": 0.078, "site_moments_μB": {"Yb": 0.89}, "with_spin_orbit": {"sizes_of_spin_moments_μB": {"Yb": 0.82}, "net_spin_moment_μB_per_formula_unit": 0.92}, "without_it_on_the_same_k_points": {"sizes_of_spin_moments_μB": {"Yb": 0.89}, "net_spin_moment_μB_per_formula_unit": 1.0}, "list_of_orders": [{"order": "spins opposed in none of the Yb–Yb pairs at 3.62 Å, all at 6.59 Å and half at 6.91 Å", "energy_meV_per_magnetic_atom": -0.1}, {"order": "spins opposed in none of the Yb–Yb pairs at 3.62 Å, none at 6.59 Å and all at 6.91 Å", "energy_meV_per_magnetic_atom": 0.0}, {"order": "parallel spins", "energy_meV_per_magnetic_atom": 0}, {"order": "spins opposed in half of the Yb–Yb pairs at 3.62 Å, half at 6.59 Å and all at 6.91 Å", "energy_meV_per_magnetic_atom": 0.2}, {"order": "spins opposed in all of the Yb–Yb pairs at 3.62 Å, none at 6.59 Å and half at 6.91 Å", "energy_meV_per_magnetic_atom": 0.3}]}, "structure": {"cell": {"a": 7.194, "b": 16.335, "c": 5.903, "beta": 120.28}, "sites": [["K", "4e", 0, 0.1941, 0.25], ["Yb", "4e", 0, 0.4358, 0.25], ["N", "8f", 0.2137, 0.4562, 0.708], ["N", "8f", 0.2101, 0.3368, 0.2071], ["H", "8f", 0.1435, 0.3094, 0.0272], ["H", "8f", 0.1339, 0.0212, 0.2079], ["H", "8f", 0.1444, 0.1441, 0.7628], ["H", "8f", 0.2151, 0.4176, 0.8449]], "relaxed_in": "r²SCAN", "starting_structure": "a guess, made by putting other elements into another crystal's structure, and relaxing or resizing it with learned potentials"}, "ground_state": {"method": "r²SCAN", "program": "dft", "energy_above_hull_meV_per_atom": 0}, "notes_on_the_results": {"notes": ["By their coarse meshes of k-points, the list's energies can be several meV off.", "The lowest orders that were compared lie within 1 meV per magnetic atom of each other, so in this method the crystal would order only below about 10 K, if at all, unless other pairs of spins couple more strongly.", "The magnetic order is undecided, since the lowest states are too close to rank with confidence. One of them has opposed spins and no net moment, and the values are for another.", "No state is clearly lower than this one, of those found from ten collinear starts. The list's distances and energies, per Yb, are from rougher runs with fewer k-points, on the structure relaxed from parallel spins. With the full k-points, and relaxed only where that promised a gain, the best other state lies 0.1 meV per Yb lower. That is so slight that parallel spins are shown by convention. In the rougher runs, an opposed order at +0.3 meV per Yb has a gap in r²SCAN that is 0.12 eV wider than parallel spins'. The list leaves out further states, from +0.2 up."]}}